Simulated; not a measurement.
{"formula": "C8H9NO4S", "space_group": "P-1", "property": "electric field gradients and quadrupole couplings", "method": {"name": "r²SCAN+rVV10", "program": "dft", "known_error": "In our tests on 74 crystals, 83 quadrupole couplings of various elements lay typically 10% from the measured ones, and within 25% four times in five, though small ones can be far off."}, "notes": ["The gradients are for atoms at rest. Vzz is the tensor's principal value of largest size. A coupling is the size of eQVzz/h, for the isotope's tabulated quadrupole moment Q (Stone, IAEA, INDC(NDS)-0833, 2021). A site's number counts its element's sites in the structure's order.", "Our tests had no ²H, and no ¹⁴N in a molecule. Where water or a CH₃, NH₃ or NH₄ group turns, a measured coupling is an average, and can be far smaller.", "The remaining notes are on the crystal's structure and ground state.", "In a crystal of molecules, the gap in r²SCAN+rVV10 was typically 35 to 45% narrower than by G₀W₀ in our tests."], "caution": "Some of these results are doubtful; see the notes after them.", "structure": {"cell": {"a": 5.046, "b": 8.666, "c": 10.516, "alpha": 77.06, "beta": 88.08, "gamma": 91.52}, "sites": [["C", "2i", 0.0277, 0.3957, 0.1805], ["C", "2i", 0.1125, 0.3094, 0.7735], ["C", "2i", 0.1083, 0.68, 0.1424], ["C", "2i", 0.1915, 0.5921, 0.7388], ["C", "2i", 0.1739, 0.5311, 0.1217], ["C", "2i", 0.1816, 0.2129, 0.4878], ["C", "2i", 0.261, 0.4471, 0.7156], ["C", "2i", 0.2719, 0.8197, 0.0776], ["H", "2i", -0.0168, 0.1586, 0.4962], ["H", "2i", 0.0809, 0.2818, 0.1627], ["H", "2i", 0.0421, 0.0737, 0.792], ["H", "2i", 0.1711, 0.34, 0.4803], ["H", "2i", 0.3091, 0.6973, 0.6937], ["H", "2i", 0.2956, 0.1885, 0.4051], ["H", "2i", 0.3428, 0.5245, 0.0576], ["H", "2i", 0.4349, 0.4393, 0.6547], ["H", "2i", 0.4298, 0.1068, 0.0376], ["O", "2i", 0.2361, 0.9551, 0.095], ["O", "2i", 0.3432, 0.9591, 0.6467], ["O", "2i", 0.3906, 0.7894, 0.3812], ["O", "2i", 0.4625, 0.7925, -0.002], ["N", "2i", 0.1804, 0.1617, 0.7533], ["S", "2i", 0.3552, 0.129, 0.6274]], "relaxed_in": "r²SCAN+rVV10", "starting_structure": "a measured one from the Crystallography Open Database"}, "values": {"sites": {"C1": {"Vzz_1e21_V_per_m2": 2.43, "asymmetry": 0.17}, "C2": {"Vzz_1e21_V_per_m2": -3.08, "asymmetry": 0.4}, "C3": {"Vzz_1e21_V_per_m2": -1.12, "asymmetry": 0.52}, "C4": {"Vzz_1e21_V_per_m2": 3.85, "asymmetry": 0.05}, "C5": {"Vzz_1e21_V_per_m2": 3.54, "asymmetry": 0.24}, "C6": {"Vzz_1e21_V_per_m2": 2.28, "asymmetry": 0.23}, "C7": {"Vzz_1e21_V_per_m2": 2.08, "asymmetry": 0.44}, "C8": {"Vzz_1e21_V_per_m2": 3.5, "asymmetry": 0.86}, "H1": {"Vzz_1e21_V_per_m2": 2.73, "asymmetry": 0.05, "isotope": "2H", "quadrupole_coupling_size_MHz": 0.189, "highest_NQR_line_MHz": 0.144}, "H2": {"Vzz_1e21_V_per_m2": 2.92, "asymmetry": 0.06, "isotope": "2H", "quadrupole_coupling_size_MHz": 0.201, "highest_NQR_line_MHz": 0.154}, "H3": {"Vzz_1e21_V_per_m2": 3.03, "asymmetry": 0.2, "isotope": "2H", "quadrupole_coupling_size_MHz": 0.209, "highest_NQR_line_MHz": 0.167}, "H4": {"Vzz_1e21_V_per_m2": 2.8, "asymmetry": 0.04, "isotope": "2H", "quadrupole_coupling_size_MHz": 0.193, "highest_NQR_line_MHz": 0.147}, "H5": {"Vzz_1e21_V_per_m2": 2.85, "asymmetry": 0.04, "isotope": "2H", "quadrupole_coupling_size_MHz": 0.197, "highest_NQR_line_MHz": 0.15}, "H6": {"Vzz_1e21_V_per_m2": 2.74, "asymmetry": 0.03, "isotope": "2H", "quadrupole_coupling_size_MHz": 0.189, "highest_NQR_line_MHz": 0.143}, "H7": {"Vzz_1e21_V_per_m2": 2.95, "asymmetry": 0.05, "isotope": "2H", "quadrupole_coupling_size_MHz": 0.204, "highest_NQR_line_MHz": 0.155}, "H8": {"Vzz_1e21_V_per_m2": 2.86, "asymmetry": 0.08, "isotope": "2H", "quadrupole_coupling_size_MHz": 0.197, "highest_NQR_line_MHz": 0.152}, "H9": {"Vzz_1e21_V_per_m2": 2.46, "asymmetry": 0.17, "isotope": "2H", "quadrupole_coupling_size_MHz": 0.17, "highest_NQR_line_MHz": 0.135}, "O1": {"Vzz_1e21_V_per_m2": -12.2, "asymmetry": 0.61, "isotope": "17O", "quadrupole_coupling_size_MHz": 7.54, "highest_NQR_line_MHz": 2.13}, "O2": {"Vzz_1e21_V_per_m2": 12.0, "asymmetry": 0.1, "isotope": "17O", "quadrupole_coupling_size_MHz": 7.46, "highest_NQR_line_MHz": 2.23}, "O3": {"Vzz_1e21_V_per_m2": 11.7, "asymmetry": 0.21, "isotope": "17O", "quadrupole_coupling_size_MHz": 7.23, "highest_NQR_line_MHz": 2.15}, "O4": {"Vzz_1e21_V_per_m2": 12.8, "asymmetry": 0.21, "isotope": "17O", "quadrupole_coupling_size_MHz": 7.94, "highest_NQR_line_MHz": 2.36}, "N": {"Vzz_1e21_V_per_m2": -8.89, "asymmetry": 0.48, "Vzz_axis": "at 76° to the line to its nearest atom, an H", "isotope": "14N", "quadrupole_coupling_size_MHz": 4.39, "highest_NQR_line_MHz": 3.83}, "S": {"Vzz_1e21_V_per_m2": 5.69, "asymmetry": 0.27, "isotope": "33S", "quadrupole_coupling_size_MHz": 9.55, "highest_NQR_line_MHz": 4.83}}}, "ground_state": {"method": "r²SCAN+rVV10", "program": "dft", "energy_above_hull_meV_per_atom": 206, "magnetic_order": "none"}, "notes_on_the_results": {"notes": ["By Löwdin's projections, N's p orbital along the axis of Vzz holds 1.70 electrons, and the two across it 1.26 each on average. These counts move charge from anions to cations, so they compare only between sites with like neighbours, and to about 0.03 electron. In our tests such counts followed large changes of a gradient, but not always those of about 10%.", "Where the asymmetry is near 1, Vzz's sign and axis say little.", "The remaining notes are on the crystal's structure and ground state.", "Its volume ends 6% smaller and its cell's c ends 6% shorter than in the measured structure from which it began. The calculation leaves out thermal and zero-point expansion."]}, "run_times": {"this_property": ["r²SCAN+rVV10 single point with electric field gradients (46 atoms, 96 k-points): 23 s on 16 vCPUs (AMD EPYC).", "r²SCAN+rVV10 single point (46 atoms, 96 k-points): 30 s on 16 vCPUs (AMD EPYC).", "Together these used 14 vCPU-minutes."]}}